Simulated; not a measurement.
{"formula": "K2LiGaF6", "space_group": "Fm-3m", "property": "point defect", "of": {"defect": "K on Li's site"}, "method": {"name": "r²SCAN supercell at one k-point, searched from several starting structures in PBEsol, corrected for its size, and set against HSE06's band edges", "program": "VASP 6.6.1, with our DFT code for the band edges and the permittivity, and pydefect 0.10.1 for the correction", "known_error": "This sort of defect wasn't checked systematically, but donors' levels deeper than 0.1 eV were 0.4 eV from measured ones on average, and anion vacancies' 0.6 eV, and localised holes were up to 0.8 eV too deep; formation energies were 0.5 eV off for Schottky and Frenkel pairs, nearly all in halides, and a like calculation of neutral oxygen vacancies was 0.8 eV off."}, "notes": ["An electron that might trap itself beside it wasn't sought. This K has its usual valence at a charge of 0, so at −2 the last electrons may be trapped on the host's atoms beside it. Only the nearest neighbours are listed, so longer bonds may be left out. HSE06 often makes so wide a gap too narrow, by a few tenths of an eV or, in the widest, by over 2 eV, so levels may lie further from one edge or both than is given, and one just inside the true gap may be missed. The edges' error also passes into the formation energies of charged states, and of those with a shallow or localised carrier.", "The remaining notes are on the crystal's structure and ground state.", "The gap of a halide in r²SCAN is typically 25 to 35% too narrow, by our tests."], "caution": "Some of these results are doubtful; see the notes after them.", "structure": {"cell": {"a": 7.926}, "sites": [["K", "8c", 0.25, 0.25, 0.25], ["Li", "4a", 0, 0, 0], ["Ga", "4b", 0.5, 0.5, 0.5], ["F", "24e", 0.2604, 0, 0]], "relaxed_in": "r²SCAN", "starting_structure": "a calculated one from the Materials Project"}, "values": {"host_band_gap_eV": 9.03, "stable_charges": [1, 0], "further_charges_may_be_stable": true, "transition_levels": [{"charges": "+1/0", "above_valence_band_eV": 2.15, "below_conduction_band_eV": 6.88, "kind": "hole localised at the defect"}], "formation_energy_with_fermi_level_at_valence_band_top_eV": {"+1": -0.1, "0": 2.05}, "formation_energy_with_fermi_level_in_mid_gap_eV": 2.05, "growth_for_these_energies": {"favours_the_defect": "most", "chemical_potentials_from_elements_at_0_K_eV": {"K": -1.51, "Li": -2.09}, "in_equilibrium_with": ["solid K₃GaF₆"]}, "opposite_growth": {"chemical_potentials_from_elements_at_0_K_eV": {"K": -5.37, "Li": -5.25}, "in_equilibrium_with": ["solid Li₃GaF₆ from the Materials Project"], "adds_to_formation_energy_eV": 0.7}, "unpaired_electrons": {"+1": 1, "0": 0}, "capture_of_a_carrier": {"charge_before": 1, "captures": "electron", "zero_phonon_line_eV": 6.88, "relaxation_energy_eV": 2.99, "mean_phonon_energy_meV": 49, "huang_rhys_factor": 60.6, "classical_barrier_to_nonradiative_capture_eV": 1.27, "emission_peak_if_radiative_eV": 3.89, "emission_width_at_300_K_eV": 1.05}}, "ground_state": {"method": "r²SCAN", "program": "our DFT code", "energy_above_hull_meV_per_atom": 0, "magnetic_order": "none"}, "notes_on_the_results": {"notes": ["Charges from +2 to −2 were calculated, in a supercell of 60 atoms whose images lie 9.7 Å apart. There, at one mean-value k-point, away from Γ, VASP relaxed 15 defect structures with PBEsol, and then, with r²SCAN, the best at each charge that the defect held. A relaxation stops, often at its first step in the second functional, once it is predicted to gain under 4 meV more in the first or 8 meV in the second, and that gain is counted. One that runs out of steps may have up to 50 meV left. The size correction (after Kumagai and Oba) uses a static permittivity of 7.3.", "Aligned by the mean electrostatic potential, HSE06's valence-band top lies 1.11 eV below r²SCAN's, and its conduction-band bottom 0.34 eV above r²SCAN's, whose gap is 7.58 eV with the supercell's settings. Unless it is said below, a deep level stays put while those edges move, so its depth changes by that edge's shift.", "At the level (+1/0) the hole is localised on a single F (one with 1 Ga, 4 K and 1 Li neighbours). Its energy is taken from the orbital that it empties, in the distorted cell with that orbital filled, since r²SCAN would spread it out, and moves with the valence-band top from r²SCAN to HSE06.", "At a charge of 0, it has 6 F at 2.30 Å, where Li had 6 F at 2.06 Å. At a charge of −2, it has 6 F at 2.28 to 2.35 Å, where Li had 6 F at 2.06 Å, and one F atom has moved 0.8 Å towards the defect's site. At a charge of +1 the defect has the localised hole. 68% of its orbital is on one F, with 24% on another F nearby. The first F's bond to Ga, of 1.91 Å, lengthens by 0.31 Å, its bond to Li, of 2.04 Å, hardly changes, and its 4 bonds to K, of 2.71 to 2.89 Å, change by between −0.03 and +0.42 Å. The F moves 0.31 Å relative to those neighbours. Farther out, one F at 2.60 Å moves most, by 1.11 Å.", "At a charge of +1 the defect can capture an electron from the conduction-band bottom, which frees 6.88 eV. The atoms then move, by 7.5 amu^½ Å in mass-weighted distance, and give 2.99 eV to phonons, so the emission peaks at 3.89 eV. Of that relaxation, 0.69 eV is the correction for the cell's size, mostly for the ions' polarisation beyond it. The motion and its forces are only those within the cell. By the forces that set off that motion, the phonons' mean energy is 49 meV, and so the Huang–Rhys factor is 61. That makes the band 0.90 eV wide at half its height in the cold, and 1.05 eV at 300 K. The two states' parabolas cross 1.3 eV up, which is the classical barrier to capture without light. Any error in HSE06's gap passes into these energies. Stiff modes rule the phonons' mean energy, so the Huang–Rhys factor is a lower bound. The electron is taken from its band's edge, though by this method it first traps itself in this crystal, by 1.52 eV, which would lower the zero-phonon line by as much. In our tests in GaN, this method's emission peaks were 0.15 to 0.9 eV too low.", "At a charge of −2, but for the move of the conduction-band bottom to HSE06's, electrons are bound hardly more deeply than in the perfect crystal, if at all, and may lie on the host. So that charge isn't counted. By this method a hole also traps itself in the perfect crystal, by 1.59 eV, so no more than the rest of its depth binds it to the defect. Whether a charge more negative than 0 is stable isn't known, since that turns on an energy that this method can't give.", "These numbers aren't settled, and are only for information. With the Fermi level at the valence-band top, the formation energy came out at 10.82 eV at a charge of −1 and 18.58 eV at −2. Counted from the valence-band top, the runs put the level (0/−2) at 8.26 eV.", "F₂ is taken as no richer than at 1000 K and 1 bar, and all else is at 0 K. With the Fermi level less than 0.10 eV above the valence-band top its energy is below zero, so it would form until it had pushed the Fermi level back."]}, "run_times": {"this_property": ["Our DFT code, r²SCAN single point (10 atoms, 4×4×4 k-mesh): 4 s on 4 vCPUs (Intel Xeon 6975P-C).", "Our DFT code, HSE06 single point (10 atoms, 4×4×4 k-mesh): 14 s on 16 vCPUs (Intel Xeon).", "Our DFT code, r²SCAN single point with band energies (10 atoms, 5×5×5 k-mesh, bands at 4 k-points): 8 s on 4 vCPUs (Intel Xeon).", "Our DFT code, r²SCAN DFPT Γ-point phonons, permittivity and Born charges with their ground state (10 atoms, 4×4×4 k-mesh, further k-points of its own for the field's response): 56 s on 4 vCPUs (Intel Xeon).", "pydefect, finite-size charge corrections, 17 runs: 2 to 4 s each on 4 vCPUs, summing to 47 s.", "Its runs, timed or not, include those on the perfect crystal, and any on an element, but not those behind its hull of competing phases."]}}